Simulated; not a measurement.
{"formula": "Sr2SnS3F2", "space_group": "Pnma", "property": "phonon spectrum", "method": {"name": "harmonic phonons by finite displacements in r²SCAN", "program": "The DFT code for the forces and phonopy 4.13 for the interpolation, with our own scripts for the force constants and sums", "known_error": "In our tests of r²SCAN on insulators without moments, the highest optical frequency at Γ, without any longitudinal shift, was typically 1.3% from the measured one (91 crystals) and the entropy at 298 K 1.2% (62), with nine in ten within about 6 and 4%, but one soft polar mode was 30% too low."}, "notes": ["The force constants are from frozen waves at 8 distinct wavevectors, on a superlattice that is at least 11 Å across.", "The LO–TO splitting is from Born charges and ε∞ found by perturbation theory with r²SCAN.", "The sums over the modes are given whether or not the crystal survives to each temperature, and leave out anharmonicity and thermal expansion.", "An instability between the calculated wavevectors could be missed, as could a weak one to a uniform strain.", "The Debye temperature is that of a Debye spectrum with the same mean frequency, and can lie far from the usual one, which rests on the sound waves.", "The dispersion's lines are in the reciprocal axes of the conventional cell, and run from Γ up to the wave that doubles the primitive cell. A point with * is interpolated, which is least sure for the lowest branches, and can make a real mode imaginary. At ζ = 0 the longitudinal modes have their shift for that direction. Only the lowest and the highest modes are listed, and … stands for the rest.", "Wavevectors q are in the reciprocal axes of the conventional cell.", "The values leave out spin–orbit coupling.", "The remaining notes are on the crystal's structure and ground state.", "The gap in r²SCAN is typically 20 to 30% too narrow, by our tests."], "structure": {"cell": {"a": 5.967, "b": 18.898, "c": 5.975}, "sites": [["Sr", "8d", 0.2469, 0.073, -0.0024], ["Sn", "4c", 0.343, 0.25, 0.5727], ["S", "4c", 0.2511, 0.25, -0.0238], ["S", "8d", 0.2571, 0.6326, -0.0137], ["F", "8d", 0.0008, 0.4997, 0.2525]], "relaxed_in": "r²SCAN", "starting_structure": "a measured one from the Crystallography Open Database"}, "values": {"has_imaginary_modes": false, "highest_frequency_cm-1": 427, "optical_frequencies_at_gamma_cm-1": [44, 46, 48, 48, 69, 73, 73, 84, 86, 87, 88, 91, 95, 100, 101, 101, 102, 103, 103, 103, 103, 109, 114, 114, 115, 118, 120, 127, 130, 137, 138, 153, 155, 156, 156, 159, 160, 161, 161, 163, 165, 165, 169, 169, 170, 172, 179, 181, 185, 186, 186, 186, 187, 188, 192, 193, 196, 209, 209, 210, 210, 231, 231, 237, 238, 238, 238, 269, 269, 269, 269, 271, 288, 291, 296, 296, 304, 304, 312, 312, 315, 317, 332, 332, 356, 363, 364, 373, 376, 402, 403, 421, 426], "frequencies_at_zone_boundary_cm-1": {"q = (0, 1/2, 0)": [24, 24, 25, 25, 41, 41, 63, 63, 64, 64, 88, 88, 88, 88, 98, 98, 101, 101, 101, 101, 103, 103, 107, 107, 112, 112, 114, 114, 120, 120, 129, 129, 137, 137, 156, 156, 156, 156, 159, 159, 162, 162, 162, 162, 169, 169, 171, 171, 176, 176, 183, 183, 186, 186, 187, 187, 191, 191, 198, 198, 209, 209, 210, 210, 231, 231, 237, 237, 238, 238, 269, 269, 269, 269, 289, 289, 296, 296, 304, 304, 312, 312, 316, 316, 332, 332, 357, 357, 363, 363, 374, 374, 403, 403, 427, 427], "q = (0, 0, 1/2)": [52, 52, 57, 57, 64, 64, 73, 73, 82, 82, 83, 83, 83, 83, 91, 91, 101, 101, 103, 103, 110, 110, 111, 111, 115, 115, 119, 119, 128, 128, 130, 130, 134, 134, 134, 134, 149, 149, 150, 150, 162, 162, 165, 165, 169, 169, 177, 177, 181, 181, 187, 187, 189, 189, 195, 195, 200, 200, 200, 200, 234, 234, 234, 234, 234, 234, 234, 234, 246, 246, 249, 249, 273, 273, 279, 279, 289, 289, 289, 289, 305, 305, 312, 312, 325, 325, 342, 342, 368, 368, 368, 368, 405, 405, 411, 411], "q = (0, 1/2, 1/2)": [52, 52, 56, 56, 66, 66, 74, 74, 80, 80, 83, 83, 86, 86, 90, 90, 101, 101, 106, 106, 109, 109, 111, 111, 115, 115, 119, 119, 127, 127, 130, 130, 134, 134, 134, 134, 149, 149, 151, 151, 162, 162, 165, 165, 168, 168, 177, 177, 181, 181, 187, 187, 189, 189, 194, 194, 200, 200, 200, 200, 234, 234, 234, 234, 234, 234, 234, 234, 245, 245, 251, 251, 271, 271, 281, 281, 288, 288, 288, 288, 305, 305, 312, 312, 325, 325, 341, 341, 368, 368, 368, 368, 406, 406, 410, 410], "q = (1/2, 0, 0)": [60, 60, 66, 66, 71, 71, 71, 71, 78, 78, 82, 82, 86, 86, 90, 90, 100, 100, 106, 106, 107, 107, 108, 108, 114, 114, 122, 122, 129, 129, 130, 130, 134, 134, 135, 135, 148, 148, 149, 149, 167, 167, 169, 169, 170, 170, 173, 173, 181, 181, 186, 186, 189, 189, 193, 193, 200, 200, 200, 200, 233, 233, 233, 233, 235, 235, 235, 235, 250, 250, 250, 250, 272, 272, 272, 272, 289, 289, 289, 289, 312, 312, 314, 314, 331, 331, 334, 334, 368, 368, 370, 370, 407, 407, 410, 410], "q = (1/2, 1/2, 0)": [63, 63, 63, 63, 71, 71, 71, 71, 82, 82, 82, 82, 85, 85, 85, 85, 105, 105, 105, 105, 108, 108, 108, 108, 117, 117, 117, 117, 130, 130, 130, 130, 134, 134, 134, 134, 148, 148, 148, 148, 168, 168, 168, 168, 172, 172, 172, 172, 183, 183, 183, 183, 192, 192, 192, 192, 200, 200, 200, 200, 233, 233, 233, 233, 235, 235, 235, 235, 250, 250, 250, 250, 272, 272, 272, 272, 289, 289, 289, 289, 313, 313, 313, 313, 332, 332, 332, 332, 369, 369, 369, 369, 408, 408, 408, 408], "q = (1/2, 0, 1/2)": [67, 67, 68, 68, 79, 79, 84, 84, 87, 87, 89, 89, 92, 92, 94, 94, 97, 97, 97, 97, 98, 98, 98, 98, 116, 116, 116, 116, 117, 117, 120, 120, 146, 146, 146, 146, 157, 157, 158, 158, 162, 162, 163, 163, 165, 165, 165, 165, 191, 191, 192, 192, 197, 197, 198, 198, 235, 235, 237, 237, 237, 237, 238, 238, 239, 239, 239, 239, 243, 243, 243, 243, 268, 268, 268, 268, 270, 270, 270, 270, 315, 315, 315, 315, 330, 330, 330, 330, 367, 367, 367, 367, 405, 405, 405, 405], "q = (1/2, 1/2, 1/2)": [67, 67, 67, 67, 81, 81, 81, 81, 90, 90, 90, 90, 92, 92, 92, 92, 97, 97, 97, 97, 98, 98, 98, 98, 114, 114, 114, 114, 121, 121, 121, 121, 146, 146, 146, 146, 158, 158, 158, 158, 162, 162, 162, 162, 165, 165, 165, 165, 191, 191, 191, 191, 197, 197, 197, 197, 236, 236, 236, 236, 237, 237, 237, 237, 239, 239, 239, 239, 243, 243, 243, 243, 268, 268, 268, 268, 270, 270, 270, 270, 315, 315, 315, 315, 330, 330, 330, 330, 367, 367, 367, 367, 405, 405, 405, 405]}, "dispersion_cm-1": {"(ζ, 0, 0)": {"ζ = 0": [0, 0, 0, 44, 46, 47, 48, 69, 73, 73, 84, 87, 87, 88, 91, 95, 100, "…", 383, 403, 403, 421, 426], "ζ = 1/4*": [33, 38, 50, 51, 55, 57, 58, 75, 76, 84, 84, 85, 87, 89, 93, "…", 379, 403, 404, 416, 419], "ζ = 1/2": [60, 60, 66, 66, 71, 71, 71, 71, 78, 78, 82, 82, 86, 86, 90, 90, 100, 100, 106, 106, 107, 107, 108, 108, 114, 114, 122, 122, 129, 129, "…", 334, 334, 368, 368, 370, 370, 407, 407, 410, 410]}, "(0, ζ, 0)": {"ζ = 0": [0, 0, 0, 44, 46, 47, 48, 69, 73, 73, 84, 87, 87, 88, 91, 95, 100, "…", 376, 403, 403, 426, 427], "ζ = 1/4*": [12, 13, 21, 35, 36, 56, 56, 59, 68, 70, 87, 87, 88, 90, 94, "…", 375, 403, 403, 426, 427], "ζ = 1/2": [24, 24, 25, 25, 41, 41, 63, 63, 64, 64, 88, 88, 88, 88, 98, 98, 101, 101, 101, 101, 103, 103, 107, 107, 112, 112, 114, 114, 120, 120, 129, 129, "…", 357, 357, 363, 363, 374, 374, 403, 403, 427, 427]}, "(0, 0, ζ)": {"ζ = 0": [0, 0, 0, 44, 46, 47, 48, 69, 73, 73, 84, 87, 87, 88, 91, 95, 100, "…", 376, 403, 403, 421, 426], "ζ = 1/4*": [32, 37, 48, 49, 52, 55, 59, 72, 76, 83, 84, 86, 88, 91, 93, "…", 373, 403, 404, 416, 419], "ζ = 1/2": [52, 52, 57, 57, 64, 64, 73, 73, 82, 82, 83, 83, 83, 83, 91, 91, 101, 101, 103, 103, 110, 110, 111, 111, 115, 115, 119, 119, 128, 128, 130, 130, "…", 342, 342, 368, 368, 369, 369, 405, 405, 411, 411]}}, "density_of_states": {"bin_width_cm-1": 25, "percent_of_modes": [0, 1, 6, 11, 14, 6, 12, 10, 4, 9, 5, 5, 5, 4, 4, 0, 4, 0]}, "mean_frequency_cm-1": 194, "mean_frequency_by_element_cm-1": {"Sr": 123, "Sn": 147, "S": 226, "F": 239}, "debye_temperature_of_the_mean_frequency_K": 372, "widest_gap_cm-1": 19, "branch_groups": [{"branches": 92, "range_cm-1": [0, 383], "kinetic_energy_percent": {"S": 36, "Sr": 26, "F": 26, "Sn": 12}}, {"branches": 4, "range_cm-1": [402, 427], "kinetic_energy_percent": {"S": 72, "Sn": 24}}], "zero_point_energy_meV_per_atom": 36.0, "vibrational_free_energy_meV_per_atom": {"50 K": 36, "100 K": 32, "200 K": 15, "298 K": -12, "600 K": -139, "1000 K": -365}, "vibrational_entropy_J_per_K_mol_atoms": {"50 K": 3.0, "100 K": 10.1, "200 K": 22.4, "298 K": 31.2, "600 K": 47.8, "1000 K": 60.4}, "isochoric_heat_capacity_J_per_K_mol_atoms": {"50 K": 6.3, "100 K": 14.2, "200 K": 20.8, "298 K": 22.9, "600 K": 24.4, "1000 K": 24.7}, "isochoric_specific_heat_at_298_K_J_per_g_K": 0.428, "mean_on_site_force_constant_N_per_m": {"Sr": 89, "Sn": 239, "S": 118, "F": 67}, "rms_displacement_along_one_axis_at_298_K_Å": {"Sr": 0.095, "Sn": 0.096, "S": 0.107, "F": 0.104}, "rms_displacement_along_one_axis_at_0_K_Å": {"Sr": 0.043, "Sn": 0.039, "S": 0.055, "F": 0.064}, "rms_displacement_by_axis_at_298_K_Å": {"Sr": {"a": 0.093, "b": 0.1, "c": 0.092}, "Sn": {"a": 0.098, "b": 0.084, "c": 0.105}, "S": {"a": 0.104, "b": 0.109, "c": 0.107}, "F": {"a": 0.105, "b": 0.104, "c": 0.104}}}, "ground_state": {"method": "r²SCAN", "program": "dft", "energy_above_hull_meV_per_atom": 0, "magnetic_order": "none"}, "notes_on_the_results": {"notes": ["The optical frequencies at Γ are without the shift of the longitudinal modes, which takes none above the highest.", "The zone's boundary is listed only where a wave doubles the cell. The softest mode there has 42% of its kinetic energy on Sr, 27% on Sn and 22% on S, and moves the atoms mostly along c."]}, "run_times": {"this_property": ["r²SCAN single point, 116 runs: from 29 s (32 atoms, 64 k-points) to 3.5 min (64 atoms, 32 k-points) on 16 vCPUs, summing to 2.5 h.", "r²SCAN DFPT permittivity and Born charges with their ground state (32 atoms, 24 k-points, further k-points of its own for the field's response): 38 s on 16 vCPUs (AMD EPYC).", "phonopy, phonon spectrum and thermal properties from given force constants (32 atoms): 6 s on 4 vCPUs (AMD EPYC).", "phonopy, phonon density of states from given force constants (32 atoms): 3 s on 4 vCPUs (AMD EPYC).", "phonopy, phonon dispersion from given force constants (32 atoms): 2 s on 4 vCPUs (AMD EPYC).", "Together these used 40 vCPU-hours."]}}